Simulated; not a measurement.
{"formula": "CuCr2O7·2H2O", "space_group": "P2_1/c", "property": "electric field gradients and quadrupole couplings", "method": {"name": "r²SCAN+U+rVV10 (U = 3 eV on Cu and 1 eV on Cr)", "program": "dft", "known_error": "In our tests on 74 crystals, none a known magnet or with a U, 83 quadrupole couplings lay typically 10% from the measured ones, but small ones can be far off, and in four salts with nearly degenerate d orbitals Fe's Mössbauer splittings were mostly 1.6 to 3 times too large."}, "notes": ["The gradients are for atoms at rest. Vzz is the tensor's principal value of largest size. A coupling is the size of eQVzz/h, for the isotope's tabulated quadrupole moment Q (Stone, IAEA, INDC(NDS)-0833, 2021). A site's number counts its element's sites in the structure's order.", "The gradients are those of the magnetic state, whose order, uneven filling of the orbitals or slight distortion can give a site a gradient or an asymmetry that the structure's symmetry forbids. Where it makes a site's atoms differ, the largest is given. An NQR line leaves out the hyperfine field of that order, which would split it.", "Our tests had no ²H. Where water or a CH₃, NH₃ or NH₄ group turns, a measured coupling is an average, and can be far smaller.", "The remaining notes are on the crystal's structure and ground state.", "In our tests on ten oxides and oxychlorides of divalent Cu, the gap in r²SCAN with a U missed measured ones by 0.4 eV on average, and was from 1.0 too narrow to 0.4 too wide.", "r²SCAN+U+rVV10 can choose the wrong magnetic order, or give one to a crystal that really has none."], "caution": "The crystal's structure or ground state is in some doubt; see the notes after the results.", "structure": {"cell": {"a": 7.239, "b": 7.487, "c": 13.075, "beta": 106.37}, "sites": [["Cu", "4e", 0.1746, 0.1345, 0.3811], ["Cr", "4e", 0.2931, 0.5134, 0.2816], ["Cr", "4e", 0.3212, 0.7467, 0.4874], ["O", "4e", 0.1516, 0.1226, 0.8248], ["O", "4e", 0.1492, 0.6077, 0.9311], ["O", "4e", 0.1614, 0.6316, 0.1868], ["O", "4e", 0.1756, 0.2215, 0.5216], ["O", "4e", 0.1942, 0.0456, 0.2438], ["O", "4e", 0.2287, 0.591, 0.5396], ["O", "4e", 0.4102, 0.6514, 0.389], ["O", "4e", 0.4529, 0.0916, 0.7445], ["O", "4e", 0.4989, 0.6614, 0.0716], ["H", "4e", 0.0642, 0.1812, 0.5444], ["H", "4e", 0.0937, 0.5423, 0.7128], ["H", "4e", 0.1864, 0.1491, 0.0315], ["H", "4e", 0.3187, -0.0102, 0.2476]], "relaxed_in": "r²SCAN+U+rVV10 (U = 3 eV on Cu and 1 eV on Cr)", "starting_structure": "a measured one from the Crystallography Open Database"}, "values": {"sites": {"Cu": {"Vzz_1e21_V_per_m2": -18.1, "asymmetry": 0.26, "Vzz_axis": "at 85° to its shortest bond (to O)", "isotope": "63Cu", "quadrupole_coupling_size_MHz": 96.3, "highest_NQR_line_MHz": 48.7}, "Cr1": {"Vzz_1e21_V_per_m2": 3.72, "asymmetry": 0.51, "isotope": "53Cr", "quadrupole_coupling_size_MHz": 13.5, "highest_NQR_line_MHz": 7.03}, "Cr2": {"Vzz_1e21_V_per_m2": 3.99, "asymmetry": 0.55, "isotope": "53Cr", "quadrupole_coupling_size_MHz": 14.5, "highest_NQR_line_MHz": 7.58}, "O1": {"Vzz_1e21_V_per_m2": 4.33, "asymmetry": 0.75, "isotope": "17O", "quadrupole_coupling_size_MHz": 2.68, "highest_NQR_line_MHz": 0.739}, "O2": {"Vzz_1e21_V_per_m2": 4.38, "asymmetry": 0.43, "isotope": "17O", "quadrupole_coupling_size_MHz": 2.71, "highest_NQR_line_MHz": 0.787}, "O3": {"Vzz_1e21_V_per_m2": -4.96, "asymmetry": 0.19, "isotope": "17O", "quadrupole_coupling_size_MHz": 3.07, "highest_NQR_line_MHz": 0.915}, "O4": {"Vzz_1e21_V_per_m2": -13.8, "asymmetry": 0.59, "isotope": "17O", "quadrupole_coupling_size_MHz": 8.52, "highest_NQR_line_MHz": 2.41}, "O5": {"Vzz_1e21_V_per_m2": -12.7, "asymmetry": 0.68, "isotope": "17O", "quadrupole_coupling_size_MHz": 7.85, "highest_NQR_line_MHz": 2.19}, "O6": {"Vzz_1e21_V_per_m2": -4.55, "asymmetry": 0.37, "isotope": "17O", "quadrupole_coupling_size_MHz": 2.82, "highest_NQR_line_MHz": 0.823}, "O7": {"Vzz_1e21_V_per_m2": 5.81, "asymmetry": 0.31, "isotope": "17O", "quadrupole_coupling_size_MHz": 3.6, "highest_NQR_line_MHz": 1.06}, "O8": {"Vzz_1e21_V_per_m2": -4.33, "asymmetry": 0.58, "isotope": "17O", "quadrupole_coupling_size_MHz": 2.68, "highest_NQR_line_MHz": 0.759}, "O9": {"Vzz_1e21_V_per_m2": -4.88, "asymmetry": 0.73, "isotope": "17O", "quadrupole_coupling_size_MHz": 3.02, "highest_NQR_line_MHz": 0.835}, "H1": {"Vzz_1e21_V_per_m2": 3.35, "asymmetry": 0.13, "isotope": "2H", "quadrupole_coupling_size_MHz": 0.231, "highest_NQR_line_MHz": 0.181}, "H2": {"Vzz_1e21_V_per_m2": 3.49, "asymmetry": 0.11, "isotope": "2H", "quadrupole_coupling_size_MHz": 0.241, "highest_NQR_line_MHz": 0.187}, "H3": {"Vzz_1e21_V_per_m2": 3.6, "asymmetry": 0.13, "isotope": "2H", "quadrupole_coupling_size_MHz": 0.249, "highest_NQR_line_MHz": 0.194}, "H4": {"Vzz_1e21_V_per_m2": 3.42, "asymmetry": 0.1, "isotope": "2H", "quadrupole_coupling_size_MHz": 0.236, "highest_NQR_line_MHz": 0.183}}}, "ground_state": {"method": "r²SCAN+U+rVV10", "program": "dft", "energy_above_hull_meV_per_atom": 12, "magnetic_order": "ferromagnetic", "kind_of_order_is_decided_in_this_method": false}, "notes_on_the_results": {"notes": ["By Löwdin's projections, Cu's d orbitals hold 9.19 electrons, and dxy + dx²−y² − (dxz + dyz)/2 − dz² is −0.68, with z along the axis of Vzz. These counts move charge from anions to cations, so they compare only between sites with like neighbours, and to about 0.03 electron. A positive imbalance makes Vzz more positive, but uneven p orbitals, which aren't counted, often outweigh it.", "The remaining notes are on the crystal's structure and ground state.", "Its volume ends 6% smaller than in the measured structure from which it began. The calculation leaves out thermal and zero-point expansion.", "The magnetic order is undecided, since the lowest states are too close to rank with confidence.", "The electrons with a U may settle in several states, and this is the lowest that a search found in this cell."]}, "run_times": {"this_property": ["r²SCAN+U+rVV10 single point with electric field gradients (64 atoms, 72 k-points, spin-polarised): 2.0 min on 16 vCPUs (AMD EPYC).", "r²SCAN+U+rVV10 single point (64 atoms, 72 k-points, spin-polarised): 3.4 min on 16 vCPUs (AMD EPYC).", "Together these used 87 vCPU-minutes."]}}